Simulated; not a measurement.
{"formula": "Ca4P2Te", "space_group": "I-42d", "property": "Seebeck coefficient against doping and temperature", "of": {"carriers": "electrons"}, "method": {"name": "Boltzmann equation at a constant relaxation time, on r²SCAN's bands with spin–orbit coupling and without rVV10", "program": "The DFT code and BoltzTraP2 26.3.1", "known_error": "In our only tests with gaps over 1 eV in r²SCAN, on three oxides and TiCoSb, whose gaps reach 2.2 eV, it fell short of all 14 measured coefficients, typically by a third."}, "notes": ["BoltzTraP2 interpolated the bands from 122 k-points that symmetry leaves distinct, and misses further points near the edges by about 2 meV.", "Each mass is that of one parabolic band with as many electrons and the same conductivity or Seebeck coefficient.", "The values without an axis are for grains of all orientations side by side.", "While one sign of carrier conducts, the coefficient depends on how the relaxation time changes with energy, and not on its length. The second set of values has scattering in proportion to the density of states, which in doped crystals missed measurements by more, nearly always falling short, and sometimes had the wrong sign.", "Doping only moves the Fermi level in the static crystal's bands, which is crude at 10²¹ per cm³. Phonon drag and polarons are left out, and whether the crystal can be so doped or so heated isn't calculated.", "The remaining notes are on the crystal's structure and ground state.", "The gap in r²SCAN+rVV10 is typically 20 to 30% too narrow, by our tests."], "caution": "Some of these results are doubtful; see the notes after them.", "structure": {"cell": {"a": 8.96, "c": 8.887}, "sites": [["Ca", "16e", 0.0725, 0.1725, 0.3199], ["P", "8d", 0.3721, 0.25, 0.125], ["Te", "4a", 0, 0, 0]], "relaxed_in": "r²SCAN+rVV10", "starting_structure": "a guess, made by putting other elements into another crystal's structure, and relaxing or resizing it with learned potentials"}, "values": {"net_doping_per_cm3": [1e+18, 1e+19, 1e+20, 1e+21], "seebeck_coefficient_microvolt_per_K": {"300 K": [-695, -497, -302, -128], "600 K": [-784, -586, -389, -198], "900 K": [-828, -629, -431, -236]}, "seebeck_coefficient_with_scattering_by_density_of_states_microvolt_per_K": {"300 K": [-627, -429, -236, -78], "600 K": [-730, -532, -335, -152], "900 K": [-790, -592, -395, -205]}, "seebeck_coefficient_by_axis_microvolt_per_K": {"a": {"300 K": [-684, -486, -290, -113], "600 K": [-774, -575, -378, -189], "900 K": [-823, -624, -426, -233]}, "c": {"300 K": [-716, -518, -324, -150], "600 K": [-800, -602, -404, -210], "900 K": [-834, -636, -438, -240]}}, "conductivity_over_relaxation_time_1e18_per_ohm_m_s": {"300 K": [0.019, 0.19, 1.8, 15], "600 K": [0.013, 0.13, 1.3, 12], "900 K": [0.011, 0.11, 1.1, 10]}, "conductivity_over_relaxation_time_by_axis_1e18_per_ohm_m_s": {"a": {"300 K": [0.018, 0.18, 1.8, 14], "600 K": [0.012, 0.12, 1.2, 10], "900 K": [0.0092, 0.092, 0.91, 8.4]}, "c": {"300 K": [0.02, 0.2, 1.9, 18], "600 K": [0.017, 0.17, 1.7, 16], "900 K": [0.014, 0.14, 1.4, 13]}}, "fermi_level_above_the_conduction_band_bottom_eV": {"300 K": [-0.15, -0.09, -0.03, 0.05], "600 K": [-0.36, -0.24, -0.12, 0.01], "900 K": [-0.59, -0.41, -0.23, -0.04]}, "conductivity_mass_in_electron_masses": {"300 K": [1.5, 1.5, 1.6, 1.9], "600 K": [2.1, 2.1, 2.1, 2.3], "900 K": [2.6, 2.6, 2.6, 2.8]}, "seebeck_mass_in_electron_masses": {"300 K": [4.8, 4.8, 4.8, 4.9], "600 K": [4.8, 4.8, 4.8, 4.7], "900 K": [4.4, 4.4, 4.4, 4.3]}, "highest_power_factor_over_relaxation_time_1e10_W_per_m_K2_s": {"300 K": 26, "600 K": 48, "900 K": 56}, "doping_at_that_power_factor_per_cm3": {"300 K": 6e+20, "600 K": 1e+21, "900 K": 1e+21}, "seebeck_coefficient_at_that_power_factor_microvolt_per_K": {"300 K": -159, "600 K": -198, "900 K": -236}, "gap_of_these_bands_eV": 1.94}, "ground_state": {"method": "r²SCAN+rVV10", "program": "dft", "energy_above_hull_meV_per_atom": 0, "magnetic_order": "none"}, "notes_on_the_results": {"notes": ["The bands have a gap of 1.94 eV, against a gap of 2.02 eV without spin–orbit coupling.", "Within 0.3 eV of their bottom, the conduction bands have minima at a point near k = (0.73, 0.25, 0.15) (8 valleys), at Γ (one valley, 0.01 eV higher), at a point near k = (0.85, 0, 0.12) (one valley, 0.13 eV higher), at a point near k = (0.87, 0.13, 0) (one valley, 0.15 eV higher) and further off at other points. Here k is in the reciprocal axes of the conventional cell. Valleys with a barrier of under 15 meV between them count as one.", "The highest power factor is sought among the dopings of 10¹⁷ to 10²¹ per cm³ that give the coefficient the carriers' own sign, and leave the Fermi level within 0.5 eV of the gap. At 600 and 900 K it is still rising at one of those limits."]}, "run_times": {"this_property": ["r²SCAN single point, 2 runs (14 atoms): 13 s (3×3×3 k-mesh) and 30 s (5×5×5 k-mesh) on 4 vCPUs (AMD EPYC).", "r²SCAN single point with band energies, 4 runs (14 atoms, 3×3×3 k-mesh): from 19 s (bands at 15 k-points) to 33 s (bands at 37 k-points) on 4 vCPUs (AMD EPYC), summing to 95 s.", "r²SCAN+SOC single point with band energies, 3 runs (14 atoms, 3×3×3 k-mesh): from 19 s (bands at 18 k-points) to 90 s (bands at 113 k-points) on 16 vCPUs (AMD EPYC), summing to 2.4 min.", "BoltzTraP2, band interpolation and Boltzmann transport (14 atoms, 32 bands, 122 irreducible k-points): 7 s on 4 vCPUs (AMD EPYC).", "BoltzTraP2, band interpolation and search for valleys (14 atoms, 32 bands, 122 irreducible k-points): 3 s on 4 vCPUs (AMD EPYC).", "Together these used 47 vCPU-minutes."]}}